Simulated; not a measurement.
{"formula": "Rb3Tl3CoBr8", "space_group": "R-3m", "property": "refractive index and optical absorption", "method": {"name": "r²SCAN+U+rVV10 by independent particles, moved to HSE06's gap, without excitons, local fields, phonons or spin–orbit coupling", "program": "dft", "known_error": "We have no test on magnets, and in our tests on 54 other crystals with direct gaps over 1.2 eV, it missed the refractive index measured below the gap by 3% on average."}, "notes": ["In a magnet one shift for all transitions is crude, and those within an ion's own shell, which colour many such crystals, are missing. If p, d or f levels of Tl form a band edge, spin–orbit coupling mixes them, which can brighten a weak or forbidden transition, though not one that parity forbids.", "Spin–orbit coupling, which is left out, narrows the band gap by an estimated 0.07 eV, and may move the onsets by as much.", "The onsets share the error of HSE06's gap. In our tests on 44 magnetic insulators of 3d metals, HSE06 missed the measured gap, mostly an edge of absorption, by 0.7 eV on average, and was usually too wide.", "Coordinates of k are in the reciprocal axes of the conventional cell.", "The remaining notes are on the crystal's structure and ground state.", "In our tests on five chlorides and bromides, the gap in r²SCAN with a U was up to 1.5 eV too narrow.", "r²SCAN+U+rVV10 can choose the wrong magnetic order, or give one to a crystal that really has none."], "caution": "The crystal's structure or ground state is in some doubt; see the notes after the results.", "values": {"refractive_index_at_long_wavelengths": 1.81, "electronic_permittivity": 3.29, "refractive_index_at_589_nm": 1.86, "refractive_index_at_589_nm_by_polarisation": {"across c": 1.85, "along c": 1.89}, "birefringence_at_long_wavelengths": 0.033, "birefringence_at_589_nm": 0.041, "abbe_number": 23, "onset_of_direct_absorption_at_1_per_μm_eV": 3.55, "onset_above_band_gap_eV": 0.06, "onset_of_direct_absorption_at_10_per_μm_eV": 5.01, "direct_absorption_at_589_nm_per_μm": 0, "efficiency_of_an_ideal_solar_cell_0.5_μm_thick_by_direct_absorption_percent": 0.9}, "structure": {"cell": {"a": 9.463, "c": 22.345}, "sites": [["Rb", "9d", 0.5, 0, 0.5], ["Tl", "9e", 0.5, 0, 0], ["Co", "3b", 0, 0, 0.5], ["Br", "6c", 0, 0, 0.2522], ["Br", "18h", 0.1329, 0.8671, 0.5684]], "relaxed_in": "r²SCAN+U+rVV10 (U = 2.3 eV on Co)", "starting_structure": "a calculated one from the Alexandria database"}, "ground_state": {"method": "r²SCAN+U+rVV10", "program": "dft", "energy_above_hull_meV_per_atom": 73, "magnetic_order": "ferromagnetic", "kind_of_order_is_decided_in_this_method": false}, "notes_on_the_results": {"notes": ["Every transition is moved up by 0.82 eV, which makes the least direct gap 3.49 eV, as in HSE06. That is also its band gap.", "The transition across r²SCAN+U+rVV10's least direct gap, at the zone-boundary point k = (0, 0, 1.5), is weak: its Kane energy 2|p|²/m is 0.15 eV, as a mean over polarisations (0.00 across c and 0.45 along c). The first transition at that point whose mean Kane energy is 1 eV or more lies 1.07 eV higher.", "The polarisations' onsets lie close together: their spread, from where one reaches 1 per μm to where all do, is 0.06 eV.", "Up to 10 eV, the mean ε₂, smoothed by 0.1 eV, has 5 peaks, of which the lowest in energy and the most prominent are 0.20 at 3.6 eV, 4.9 at 6.2 eV, 5.5 at 6.9 eV and 4.0 at 7.6 eV.", "The remaining notes are on the crystal's structure and ground state.", "The magnetic order is undecided, since the lowest states are too close to rank with confidence. The spins lie 9.2 Å or more apart and hardly couple, so they would be paramagnetic at all but the lowest temperatures."]}, "run_times": {"this_property": ["HSE06 single point with band energies (15 atoms, 16 k-points, bands at 3 k-points, spin-polarised): 6.4 min on 16 vCPUs (Intel Xeon).", "r²SCAN+U+rVV10 single point with independent-particle optics (15 atoms, 4×4×4 k-mesh, 173 bands, k·p interpolation between the k-points, spin-polarised): 71 s on 16 vCPUs (Intel Xeon).", "r²SCAN+U+rVV10 single point with independent-particle optics (15 atoms, 4×4×4 k-mesh, 1 k-point for the optics, 43 empty bands, spin-polarised): 44 s on 16 vCPUs (Intel Xeon).", "Together these used 2.2 vCPU-hours."]}}